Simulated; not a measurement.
{"formula": "Ba2YMn2F11", "space_group": "P3_2", "property": "band gap", "method": {"name": "HSE06, without phonons or spin–orbit coupling", "program": "dft"}, "notes": ["The least direct gap is taken within one spin.", "Excitations within a partly filled d shell can absorb light far below this gap.", "The remaining notes are on the crystal's structure and ground state.", "r²SCAN+U can choose the wrong magnetic order, or give one to a crystal that really has none."], "caution": "The crystal's structure or ground state is in some doubt; see the notes after the results.", "structure": {"cell": {"a": 7.866, "c": 13.421}, "sites": [["Ba", "3a", 0.0183, 0.1498, 0], ["Ba", "3a", 0.211, 0.4985, 0.5311], ["Y", "3a", 0.566, 0.2212, 0.0924], ["Mn", "3a", 0.0648, 0.7307, 0.098], ["Mn", "3a", 0.3999, 0.0478, 0.5876], ["F", "3a", -0.0069, 0.6486, 0.7296], ["F", "3a", 0.0946, 0.6516, 0.2434], ["F", "3a", 0.1754, 0.3144, 0.1978], ["F", "3a", 0.1179, 0.0547, 0.8163], ["F", "3a", 0.2706, 0.6693, 0.0469], ["F", "3a", 0.2868, 0.0426, 0.0143], ["F", "3a", 0.2791, 0.2199, 0.6231], ["F", "3a", 0.3762, -0.0062, 0.1953], ["F", "3a", 0.5004, 0.1079, 0.4324], ["F", "3a", 0.4941, 0.0761, 0.7389], ["F", "3a", 0.6457, 0.3054, 0.9208]], "relaxed_in": "r²SCAN+U (U = 1.7 eV on Mn)", "starting_structure": "a calculated one from the Materials Project"}, "values": {"band_gap_eV": 5.27, "gap_type": "between opposite spins", "valence_top_at": "Γ", "conduction_bottom_at": "Γ", "least_direct_gap_eV": 5.29, "least_direct_gap_at": "Γ", "sizes_of_the_largest_moments_within_atomic_spheres_μB": {"Mn": 4.19}}, "ground_state": {"method": "r²SCAN+U", "program": "dft", "energy_above_hull_meV_per_atom": 62, "band_gap_eV": 4.16, "magnetic_order": "ferrimagnetic"}, "notes_on_the_results": {"notes": ["The valence top is in the spin of the positive moments, and the conduction bottom in the other.", "The remaining notes are on the crystal's structure and ground state.", "The crystal's relaxation moved far from the starting structure.", "Its opposed Mn moments are equal, as in an antiferromagnet, and it counts as ferrimagnetic only because no symmetry relates their sites."], "on_the_method": {"known_error": "We have no test on such salts of divalent manganese, and in our tests on ten ionic halides without moments, to which it gave 4 to 6 eV, HSE06 was 1.1 to 2.6 eV narrower than the measured band gap."}}, "run_times": {"this_property": ["HSE06 single point with band energies (48 atoms, 9 k-points, bands at 4 k-points, spin-polarised): 3.8 min on 32 vCPUs (Intel Xeon)."]}}